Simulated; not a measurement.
{"series": "decomposition of an adsorbed fragment, as the site changes (reaction: SbH* → Sb* + H*; crystal: Si; face: (001)-2×1; cover of the other sites: none)", "what_changes": "the site", "about": "These values are gathered from the members' own records, and the series may have further members that aren't given here. A pair of members is compared in the methods that have both. The methods disagree on it if two put it in opposite orders, each by more than any stated margin, and it's otherwise too close to tell if one is within that margin. Signs are counted likewise. A percentage is null where the mean size is within the margin. Agreement between methods doesn't show that they're right.", "quantities": [{"quantity": "the reaction energy, in eV", "methods_and_checks": ["Plane-wave PAW DFT on slabs in the DFT code, with no zero-point terms. A learned potential proposed the structures, r²SCAN+rVV10 converged them, and any other method is a single point on those. This sort of step missed our check against measurements. Against a barrier that we estimated from the measured lifetime of SiH₃ on Si(001) and an assumed prefactor, with zero-point terms added and the lowest of our mechanisms, r²SCAN+rVV10 was 0.34 eV too low (36% of its size). On the same structures the error was 0.34 eV (37%) in HSE06-D3(BJ), 0.53 eV (56%) in rev-vdW-DF2, 0.40 eV (43%) in RPBE. RPBE has no dispersion term, so can put a state that dispersion binds, as it does a large adsorbed molecule, far too high. The methods' agreement is therefore also counted without it."], "members": [{"member": "bridging neighbouring atoms of two dimers in one row (Si and Si)", "note": "Its own record lists a doubt.", "r²SCAN+rVV10": -0.9, "HSE06-D3(BJ)": -0.9, "rev-vdW-DF2": -1.01, "RPBE": -0.93}, {"member": "bridging the two atoms of one dimer (Si and Si)", "r²SCAN+rVV10": -0.47, "HSE06-D3(BJ)": -0.35, "rev-vdW-DF2": -0.44, "RPBE": -0.4}], "agreement": {"margin": 0.03, "all methods but RPBE": {"on_each_member's_sign": {"agree": 2, "disagree": 0}, "on_each_pair's_order": {"agree": 1, "disagree": 0}}, "all methods": {"on_each_member's_sign": {"agree": 2, "disagree": 0}, "on_each_pair's_order": {"agree": 1, "disagree": 0}}, "HSE06-D3(BJ) against r²SCAN+rVV10": {"on_each_member's_sign": {"agree": 2, "disagree": 0}, "on_each_pair's_order": {"agree": 1, "disagree": 0}, "mean_difference": 0.06, "mean_absolute_difference_as_percent_of_the_mean_size": 8.8, "mean_absolute_difference_in_changes_between_members_as_percent_of_their_mean_size": 27.9}, "rev-vdW-DF2 against r²SCAN+rVV10": {"on_each_member's_sign": {"agree": 2, "disagree": 0}, "on_each_pair's_order": {"agree": 1, "disagree": 0}, "mean_difference": -0.04, "mean_absolute_difference_as_percent_of_the_mean_size": 10.2, "mean_absolute_difference_in_changes_between_members_as_percent_of_their_mean_size": 32.6}, "RPBE against r²SCAN+rVV10": {"on_each_member's_sign": {"agree": 2, "disagree": 0}, "on_each_pair's_order": {"agree": 1, "disagree": 0}, "mean_difference": 0.02, "mean_absolute_difference_as_percent_of_the_mean_size": 7.3, "mean_absolute_difference_in_changes_between_members_as_percent_of_their_mean_size": 23.3}}}]}